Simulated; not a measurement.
{"formula": "MnAuInTe3", "space_group": "Pnma", "property": "magnetic ground state among collinear orders", "method": {"name": "r²SCAN+rVV10", "program": "dft", "known_error": "On metals of V to Ni other than oxides and halides in our tests, it told rightly whether a magnet has a net moment or is an antiferromagnet in 82 of 96, made strong magnets' net moments 14% too large on average, and gave moments to 13 of 22 that have no magnetic order. Its competing phases and elements may have used any of our builds. Put on one zero, their energies agreed within 0.13 meV per atom in nine of ten, but about one magnetic run in fifty ended in another state."}, "notes": ["The moments are spins alone, and a site's is that within a sphere whose radius is about 0.4 of its atom's shortest bond.", "A label such as Te1 counts that element's sites, in the structure's order.", "The values with spin–orbit coupling rest on a further run, with no atom moved and the spins started along c. All the others leave it out.", "The polarisation is averaged over about 0.1 eV.", "Moments that are too large can reverse the polarisation's sign, as they do in iron.", "In our tests, without rVV10, r²SCAN made most magnetic metals' net moments too large, a few by over half. A weak moment can be several times too large, and even a large one may not be real."], "caution": "Some of these results are doubtful; see the notes after them.", "structure": {"cell": {"a": 9.784, "b": 4.055, "c": 16.338}, "sites": [["Mn", "4c", 0.1743, 0.25, 0.0419], ["Au", "4c", 0.2693, 0.25, 0.3281], ["In", "4c", 0.4177, 0.25, 0.7864], ["Te", "4c", 0.1692, 0.25, 0.478], ["Te", "4c", 0.3686, 0.25, 0.1791], ["Te", "4c", 0.4845, 0.25, 0.6077]], "relaxed_in": "r²SCAN+rVV10", "starting_structure": "a calculated one from the Open Quantum Materials Database"}, "values": {"magnetic_order": "ferromagnetic", "kind_of_order_is_decided_in_this_method": false, "net_moment_μB_per_formula_unit": 4.16, "magnetisation_T": 0.3, "site_moments_μB": {"Mn": 4.13, "Te1": -0.1, "Te3": -0.08}, "spin_polarisation_at_fermi_level_percent": 8, "with_spin_orbit": {"sizes_of_spin_moments_μB": {"Mn": 4.14}, "net_spin_moment_μB_per_formula_unit": 4.17}, "without_it_on_the_same_k_points": {"sizes_of_spin_moments_μB": {"Mn": 4.13}, "net_spin_moment_μB_per_formula_unit": 4.14}, "list_of_orders": [{"order": "spins opposed in none of the Mn–Mn pairs at 4.06 Å, none at 4.20 Å, none at 6.83 Å and all at 8.38 Å", "energy_meV_per_magnetic_atom": -0.4}, {"order": "parallel spins", "energy_meV_per_magnetic_atom": 0}, {"order": "spins opposed in none of the Mn–Mn pairs at 4.06 Å, none at 4.20 Å, all at 6.83 Å and half at 8.38 Å", "energy_meV_per_magnetic_atom": 5.3}, {"order": "spins opposed in none of the Mn–Mn pairs at 4.06 Å, half at 4.20 Å, half at 6.83 Å and half at 8.38 Å", "energy_meV_per_magnetic_atom": 9.6}, {"order": "spins opposed in all of the Mn–Mn pairs at 4.06 Å, half at 4.20 Å, half at 6.83 Å and all at 8.38 Å", "energy_meV_per_magnetic_atom": 17.5}]}, "ground_state": {"method": "r²SCAN+rVV10", "program": "dft", "energy_above_hull_meV_per_atom": 65}, "notes_on_the_results": {"notes": ["By their coarse meshes of k-points, the list's energies can be several meV off.", "The magnetic order is undecided, since the lowest states are too close to rank with confidence. One of them has opposed spins and no net moment, and the values are for another.", "This is the lowest state found from 12 collinear starts. The list's distances and energies, per Mn, are from rougher runs with fewer k-points, on the structure relaxed from parallel spins. With the full k-points, and relaxed only where that promised a gain, the best other state lies 0.7 meV per Mn higher. The list leaves out further states, from +11.0 up."]}}